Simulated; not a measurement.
{"material": "PdIn on Si(110)", "family": "metallic compounds on silicon and germanium", "design": {"semiconductor": "Si", "face": "(110)", "contact": "PdIn"}, "name": "PdIn on Si(110)", "semiconductor": "Si", "semiconductor_face": "(110)", "contact": "PdIn", "contact_structure": "CsCl type", "contact_space_group": "Pm-3m", "spin": "none, so any magnetic order is left out", "terminating_element": null, "segregated_element": null, "method": "Periodic cells of alternating semiconductor and contact, each with two interfaces and its own orientation of the contact, which takes the strain. The learned potential PET-MAD chose each cell's endings and arrangement. Our DFT code then relaxed all but the semiconductor's middle in r²SCAN (PAW, 480 eV). A barrier joins r²SCAN's Fermi level to the bulk's HSE06 band edges through the electrostatic potential in that middle, with spin–orbit coupling in the valence edge. It and the interface energy are means of the cell's two interfaces. The interface energy is against the bulk semiconductor and the strained contact, whose strain energy is the learned potential's, at the chemical potentials given, which are in the middle of any range that is left free, and against the pure element for any added atoms. That with no reservoir has each cell at the potentials that favour it least, of those that the two crystals allow. A relaxation has settled once its forces are under 0.12 eV/Å and the next step promises under 0.03 eV, or once they are under 0.35 eV/Å and two steps have gained under 0.03 eV.", "check_against_measurements": {"summary": "This method failed its comparison with measurements on such contacts. Against published barriers of 12 compound contacts on Si and Ge, half of them sputtered nitrides and most with one reading, it was 0.30 eV off (root mean square). The difference between two contacts was 0.36 eV off, which is worse than the 0.26 eV of predicting none, and had the right sign in only 7 of 18 pairs that differ by 0.2 eV or more. Three of the nitrides, including the worst miss, had an amorphous layer at the interface, which the calculation lacks, but it fails without them too. SiGe and interface energies are unchecked. So these values are this method's, and aren't known to be a real contact's.", "properties": {}}, "notes": ["every interface is clean and at 0 K; the search lets the outer 3 to 4 Å of each crystal mix, which for a reactive metal can take up most or all of the contact, as that may be only 11 Å thick", "the search is short and can miss the lowest arrangement, and the barriers have no image lowering or band bending", "the k-mesh is shifted to leave out the zone's centre, so states at a band's very edge aren't sampled; a negative barrier means that the Fermi level lies in the band, and its size is rough", "VASP supplied the band edges' small steps from the k-mesh to the true extrema, and the spin–orbit shift"], "caution": "Some of these results are doubtful; see the notes after them.", "electron_barrier_eV": 0.6, "hole_barrier_eV": 0.51, "hse06_band_gap_eV": 1.12, "interface_energy_J_per_m2": 0.48, "interface_energy_with_no_reservoir_J_per_m2": 0.98, "values_are": "means over the cells", "cells_without_a_result": 0, "barrier_standard_error_eV": 0.07, "barrier_standard_error_is": "from the 0.14 eV by which such a contact's cells usually scatter", "chemical_potentials_against_the_elements_eV": {"Si": 0.0, "Pd": -0.57, "In": -0.57}, "cells": [{"contact_face": "(100)", "contact_strains_percent": [2.0, -3.9], "area_angstrom2": 62.8, "formula": "In24Pd32Si78", "electron_barrier_eV": 0.67, "hole_barrier_eV": 0.45, "interface_energy_J_per_m2": 0.39, "k_mesh": [4, 4, 1], "largest_force_eV_per_angstrom": 0.066, "relaxation_settled": true, "thickest_mixed_layer_angstrom": 1.5, "contact_atoms": 56, "contact_atoms_over_3.6_angstrom_from_the_semiconductors": 32, "structure_from_the_learned_potential": {"lattice_angstrom": [[3.846, 5.44, 0.0], [-7.693, 5.44, 0.0], [-1.315, -1.859, 39.861]], "species": ["In", "In", "In", "In", "In", "In", "Pd", "Pd", "Pd", "Pd", "Pd", "Pd", "Si", "Si", "Si", "Si", "Si", "Si", "Pd", "Si", "Si", "Si", "Si", "Si", "Si", "Si", "Si", "Si", "Si", "Si", "Si", "Si", "Si", "Si", "Si", "Si", "Si", "Si", "Si", "Si", "Si", "Si", "Si", "Si", "Si", "Si", "Si", "Si", "Si", "Si", "Si", "Si", "Si", "Si", "Si", "Si", "Si", "Si", "Si", "Si", "Si", "Si", "Si", "Si", "Si", "Si", "Si", "Si", "Si", "Si", "Si", "Si", "Si", "Si", "Si", "Si", "Si", "Si", "Si", "Si", "Si", "Si", "Si", "Si", "Si", "Si", "Si", "Si", "Si", "Si", "Si", "Pd", "Pd", "Pd", "Pd", "Pd", "Pd", "Pd", "In", "In", "In", "In", "In", "In", "Pd", "Pd", "Pd", "Pd", "Pd", "Pd", "In", "In", "In", "In", "In", "In", "Pd", "Pd", "Pd", "Pd", "Pd", "Pd", "In", "In", "In", "In", "In", "In", "Pd", "Pd", "Pd", "Pd", "Pd", "Pd"], "cartesian_positions_angstrom": [[-0.204, 4.308, -15.012], [-5.51, 8.014, -15.018], [-7.384, 5.251, -14.947], [-2.167, 1.639, -14.915], [-2.845, 6.13, -14.671], [-4.78, 3.436, -14.644], [-3.503, 8.392, -13.194], [-0.439, 6.369, -13.139], [-5.265, 5.976, -13.147], [-2.099, 3.945, -13.027], [2.095, 5.016, -12.905], [-0.11, 1.903, -12.839], [-3.307, 10.526, -11.97], [-2.414, 1.869, -11.912], [-5.631, 8.079, -11.833], [-0.015, 4.28, -11.821], [-4.044, 4.429, -11.684], [-1.552, 7.932, -11.636], [-3.642, 8.689, -10.44], [1.829, 6.726, -9.656], [0.077, 0.182, -9.632], [-0.015, 5.26, -9.624], [-5.67, 7.009, -9.613], [-3.843, 5.506, -9.606], [-1.858, 6.757, -9.599], [-3.787, 9.571, -7.743], [-1.969, 2.686, -7.734], [-3.845, 4.099, -7.709], [-1.893, 8.16, -7.698], [-0.03, 4.013, -7.667], [1.965, 2.796, -7.64], [-1.92, 6.805, -5.764], [-5.746, 6.812, -5.763], [-1.935, 1.344, -5.786], [-3.838, 5.44, -5.77], [0.021, 0.023, -5.772], [-0.017, 5.426, -5.774], [-3.846, 4.08, -3.846], [-3.846, 9.519, -3.846], [0.0, 4.08, -3.846], [-1.923, 8.159, -3.846], [1.923, 2.72, -3.846], [-1.923, 2.72, -3.846], [-1.923, 6.8, -1.923], [-5.77, 6.8, -1.923], [-1.923, 1.36, -1.923], [-3.846, 5.44, -1.923], [0.0, 0.0, -1.923], [0.0, 5.44, -1.923], [-3.846, 4.08, 0.0], [-3.846, 9.519, 0.0], [0.0, 4.08, 0.0], [-1.923, 8.159, 0.0], [1.923, 2.72, 0.0], [-1.923, 2.72, 0.0], [-1.923, 6.8, 1.923], [-5.77, 6.8, 1.923], [-1.923, 1.36, 1.923], [-3.846, 5.44, 1.923], [0.0, 0.0, 1.923], [0.0, 5.44, 1.923], [-3.846, 4.08, 3.846], [-3.846, 9.519, 3.846], [0.0, 4.08, 3.846], [-1.923, 8.159, 3.846], [1.923, 2.72, 3.846], [-1.923, 2.72, 3.846], [-1.944, 6.777, 5.782], [-5.773, 6.791, 5.752], [-1.908, 1.383, 5.783], [-3.867, 5.412, 5.784], [-0.003, 0.005, 5.753], [0.013, 5.46, 5.782], [-3.857, 9.506, 7.652], [-3.897, 3.996, 7.685], [-1.886, 2.797, 7.683], [1.921, 2.725, 7.653], [0.048, 4.125, 7.729], [-1.984, 8.106, 7.732], [-0.036, 0.022, 9.532], [-5.752, 6.762, 9.53], [-3.937, 5.28, 9.619], [-1.849, 1.507, 9.615], [0.072, 5.574, 9.61], [-2.014, 6.654, 9.612], [-4.19, 9.769, 11.569], [-5.437, 7.888, 11.568], [-4.351, 4.519, 11.876], [-1.43, 2.256, 11.873], [0.058, 5.337, 11.947], [-1.997, 6.883, 11.948], [-6.737, 6.109, 12.32], [-2.088, 4.509, 12.841], [0.151, 7.707, 12.837], [-2.402, 8.954, 13.053], [0.464, 3.265, 13.047], [2.155, 5.644, 13.172], [-4.093, 6.572, 13.177], [-4.817, 8.829, 14.822], [-1.641, 2.492, 14.969], [-4.136, 4.284, 14.974], [-6.739, 6.111, 14.934], [-2.154, 7.005, 15.073], [0.222, 5.21, 15.071], [0.039, 7.498, 16.729], [2.579, 5.64, 16.536], [-2.582, 9.326, 16.578], [-1.949, 4.706, 16.729], [0.642, 2.899, 16.589], [-4.518, 6.583, 16.537], [-4.206, 4.325, 18.308], [-1.569, 2.446, 18.338], [-6.745, 6.11, 18.3], [-2.274, 7.035, 18.306], [0.349, 5.183, 18.333], [-4.817, 8.834, 18.273], [-0.021, 7.497, 19.933], [2.585, 5.643, 20.043], [-2.558, 9.285, 19.971], [-1.953, 4.76, 19.925], [0.656, 2.917, 20.025], [-4.49, 6.556, 19.966], [-4.162, 4.292, 21.7], [-1.646, 2.517, 21.634], [-6.694, 6.082, 21.658], [-2.245, 7.015, 21.669], [0.26, 5.242, 21.606], [-4.759, 8.788, 21.629], [-0.06, 7.487, 23.418], [2.516, 5.614, 23.187], [-2.524, 9.222, 23.436], [-1.94, 4.819, 23.428], [0.661, 3.001, 23.194], [-4.428, 6.521, 23.405]]}, "structure_relaxed_in_r2scan": {"lattice_angstrom": [[3.846, 5.44, 0.0], [-7.693, 5.44, 0.0], [-1.308, -1.852, 39.77]], "species": ["In", "In", "In", "In", "In", "In", "Pd", "Pd", "Pd", "Pd", "Pd", "Pd", "Si", "Si", "Si", "Si", "Si", "Si", "Pd", "Si", "Si", "Si", "Si", "Si", "Si", "Si", "Si", "Si", "Si", "Si", "Si", "Si", "Si", "Si", "Si", "Si", "Si", "Si", "Si", "Si", "Si", "Si", "Si", "Si", "Si", "Si", "Si", "Si", "Si", "Si", "Si", "Si", "Si", "Si", "Si", "Si", "Si", "Si", "Si", "Si", "Si", "Si", "Si", "Si", "Si", "Si", "Si", "Si", "Si", "Si", "Si", "Si", "Si", "Si", "Si", "Si", "Si", "Si", "Si", "Si", "Si", "Si", "Si", "Si", "Si", "Si", "Si", "Si", "Si", "Si", "Si", "Pd", "Pd", "Pd", "Pd", "Pd", "Pd", "Pd", "In", "In", "In", "In", "In", "In", "Pd", "Pd", "Pd", "Pd", "Pd", "Pd", "In", "In", "In", "In", "In", "In", "Pd", "Pd", "Pd", "Pd", "Pd", "Pd", "In", "In", "In", "In", "In", "In", "Pd", "Pd", "Pd", "Pd", "Pd", "Pd"], "cartesian_positions_angstrom": [[-0.23, 4.318, -14.985], [-5.527, 8.001, -14.99], [-7.356, 5.24, -14.993], [-2.216, 1.673, -14.948], [-2.852, 6.102, -14.667], [-4.772, 3.432, -14.697], [-3.421, 8.409, -13.27], [-0.464, 6.422, -13.142], [-5.279, 5.917, -13.142], [-2.137, 3.943, -13.002], [2.084, 5.035, -13.021], [-0.094, 1.92, -12.941], [-3.393, 10.553, -11.991], [-2.358, 1.838, -11.938], [-5.642, 8.101, -11.895], [0.006, 4.289, -11.843], [-4.07, 4.403, -11.621], [-1.589, 7.951, -11.598], [-3.734, 8.679, -10.493], [1.84, 6.711, -9.651], [0.089, 0.176, -9.64], [-0.023, 5.263, -9.627], [-5.665, 6.995, -9.604], [-3.848, 5.487, -9.559], [-1.875, 6.755, -9.562], [-3.785, 9.577, -7.728], [-1.963, 2.679, -7.731], [-3.844, 4.083, -7.678], [-1.9, 8.153, -7.671], [-0.023, 4.011, -7.668], [1.973, 2.792, -7.636], [-1.918, 6.798, -5.753], [-5.744, 6.814, -5.761], [-1.933, 1.344, -5.786], [-3.836, 5.438, -5.76], [0.021, 0.021, -5.774], [-0.014, 5.422, -5.777], [-3.846, 4.08, -3.846], [-3.846, 9.519, -3.846], [0.0, 4.08, -3.846], [-1.923, 8.159, -3.846], [1.923, 2.72, -3.846], [-1.923, 2.72, -3.846], [-1.923, 6.8, -1.923], [-5.77, 6.8, -1.923], [-1.923, 1.36, -1.923], [-3.846, 5.44, -1.923], [0.0, 0.0, -1.923], [0.0, 5.44, -1.923], [-3.846, 4.08, 0.0], [-3.846, 9.519, 0.0], [0.0, 4.08, 0.0], [-1.923, 8.159, 0.0], [1.923, 2.72, 0.0], [-1.923, 2.72, 0.0], [-1.923, 6.8, 1.923], [-5.77, 6.8, 1.923], [-1.923, 1.36, 1.923], [-3.846, 5.44, 1.923], [0.0, 0.0, 1.923], [0.0, 5.44, 1.923], [-3.846, 4.08, 3.846], [-3.846, 9.519, 3.846], [0.0, 4.08, 3.846], [-1.923, 8.159, 3.846], [1.923, 2.72, 3.846], [-1.923, 2.72, 3.846], [-1.943, 6.775, 5.787], [-5.771, 6.792, 5.751], [-1.905, 1.389, 5.788], [-3.868, 5.407, 5.79], [-0.003, 0.004, 5.751], [0.016, 5.462, 5.786], [-3.852, 9.505, 7.646], [-3.896, 3.994, 7.69], [-1.882, 2.8, 7.688], [1.92, 2.727, 7.648], [0.051, 4.135, 7.733], [-1.983, 8.098, 7.736], [-0.03, 0.021, 9.516], [-5.751, 6.768, 9.519], [-3.943, 5.272, 9.631], [-1.836, 1.518, 9.625], [0.083, 5.583, 9.619], [-2.019, 6.651, 9.625], [-4.194, 9.788, 11.58], [-5.432, 7.878, 11.583], [-4.337, 4.51, 11.905], [-1.445, 2.285, 11.902], [0.049, 5.339, 11.967], [-1.992, 6.887, 11.975], [-6.741, 6.115, 12.407], [-2.081, 4.524, 12.896], [0.141, 7.706, 12.887], [-2.39, 8.96, 13.079], [0.456, 3.27, 13.073], [2.145, 5.663, 13.183], [-4.09, 6.569, 13.203], [-4.822, 8.841, 14.823], [-1.601, 2.469, 14.991], [-4.173, 4.308, 14.996], [-6.736, 6.114, 15.032], [-2.142, 7.002, 15.071], [0.239, 5.194, 15.095], [0.051, 7.528, 16.678], [2.562, 5.616, 16.599], [-2.619, 9.271, 16.588], [-1.982, 4.693, 16.675], [0.665, 2.91, 16.645], [-4.47, 6.642, 16.559], [-4.203, 4.316, 18.307], [-1.589, 2.467, 18.319], [-6.727, 6.093, 18.29], [-2.25, 7.024, 18.293], [0.321, 5.197, 18.302], [-4.812, 8.835, 18.274], [-0.032, 7.462, 19.94], [2.583, 5.653, 19.957], [-2.572, 9.282, 19.951], [-1.927, 4.778, 19.924], [0.642, 2.918, 19.961], [-4.494, 6.572, 19.927], [-4.164, 4.304, 21.594], [-1.634, 2.507, 21.581], [-6.711, 6.096, 21.608], [-2.272, 7.025, 21.622], [0.28, 5.232, 21.571], [-4.776, 8.798, 21.587], [-0.045, 7.532, 23.306], [2.511, 5.629, 23.153], [-2.483, 9.261, 23.34], [-1.974, 4.798, 23.308], [0.65, 2.996, 23.167], [-4.471, 6.456, 23.362]]}}, {"contact_face": "(100)", "contact_strains_percent": [4.3, -6.0], "area_angstrom2": 83.7, "formula": "In32Pd42Si104", "electron_barrier_eV": 0.63, "hole_barrier_eV": 0.49, "interface_energy_J_per_m2": 0.45, "k_mesh": [4, 2, 1], "largest_force_eV_per_angstrom": 0.061, "relaxation_settled": true, "thickest_mixed_layer_angstrom": 1.3, "contact_atoms": 74, "contact_atoms_over_3.6_angstrom_from_the_semiconductors": 41, "structure_from_the_learned_potential": {"lattice_angstrom": [[3.846, 5.44, 0.0], [-11.539, 5.44, 0.0], [1.258, -3.859, 39.934]], "species": ["In", "In", "In", "In", "In", "In", "In", "In", "Pd", "Pd", "Pd", "Pd", "Pd", "Pd", "Pd", "Pd", "Si", "Si", "Si", "Pd", "Si", "Si", "Si", "Si", "Si", "Si", "Si", "Si", "Si", "Si", "Si", "Si", "Si", "Si", "Si", "Si", "Si", "Si", "Si", "Si", "Si", "Si", "Si", "Si", "Si", "Si", "Si", "Si", "Si", "Si", "Si", "Si", "Si", "Si", "Si", "Si", "Si", "Si", "Si", "Si", "Si", "Si", "Si", "Si", "Si", "Si", "Si", "Si", "Si", "Si", "Si", "Si", "Si", "Si", "Si", "Si", "Si", "Si", "Si", "Si", "Si", "Si", "Si", "Si", "Si", "Si", "Si", "Si", "Si", "Si", "Si", "Si", "Si", "Si", "Si", "Si", "Si", "Si", "Si", "Si", "Si", "Si", "Si", "Si", "Si", "Si", "Si", "Si", "Si", "Si", "Si", "Si", "Si", "Pd", "Si", "Si", "Si", "Si", "Pd", "Si", "Si", "Si", "Pd", "Si", "Pd", "Pd", "Pd", "Pd", "Pd", "Pd", "In", "In", "In", "In", "In", "In", "In", "In", "Pd", "Pd", "Pd", "Pd", "Pd", "Pd", "Pd", "Pd", "In", "In", "In", "In", "In", "In", "In", "In", "Pd", "Pd", "Pd", "Pd", "Pd", "Pd", "Pd", "Pd", "In", "In", "In", "In", "In", "In", "In", "In", "Pd", "Pd", "Pd", "Pd", "Pd", "Pd", "Pd", "Pd"], "cartesian_positions_angstrom": [[-1.6, 7.949, -15.107], [0.8, 5.722, -15.035], [-10.125, 6.402, -14.946], [-8.26, 9.027, -15.011], [-5.849, 7.214, -14.909], [-3.438, 5.237, -14.888], [-7.734, 4.433, -14.887], [-1.059, 3.014, -14.612], [3.163, 5.638, -13.341], [-1.405, 6.248, -13.038], [-3.653, 3.136, -13.038], [-8.048, 6.755, -12.932], [-3.91, 7.646, -12.856], [-5.827, 9.936, -12.803], [-5.528, 5.358, -12.793], [1.414, 3.518, -12.791], [1.028, 6.328, -12.34], [-10.385, 6.779, -11.898], [-3.208, 5.162, -11.877], [-1.086, 2.447, -11.829], [-6.076, 7.653, -11.778], [-7.54, 4.476, -11.749], [-5.65, 2.864, -11.72], [-7.965, 9.291, -11.698], [-0.408, 4.625, -11.453], [-1.766, 1.394, -9.723], [-9.757, 6.494, -9.631], [-3.698, 5.682, -9.626], [-5.789, 6.807, -9.596], [-7.688, 5.37, -9.573], [-7.828, 10.548, -9.59], [-1.831, 7.142, -9.577], [0.026, 5.688, -9.462], [-9.72, 8.043, -7.775], [-3.74, 4.189, -7.755], [-1.869, 2.754, -7.767], [-5.775, 8.14, -7.664], [0.019, 4.129, -7.692], [-7.708, 4.079, -7.634], [-7.776, 9.351, -7.631], [-5.701, 2.895, -7.614], [-5.754, 6.777, -5.755], [-1.877, 6.842, -5.778], [-9.672, 6.773, -5.78], [-1.913, 1.391, -5.807], [-7.715, 5.464, -5.746], [-3.792, 5.469, -5.772], [-11.584, 5.397, -5.783], [0.025, 5.455, -5.755], [-7.693, 4.08, -3.846], [-3.846, 4.08, -3.846], [-7.693, 9.519, -3.846], [0.0, 4.08, -3.846], [-5.77, 8.159, -3.846], [-5.77, 2.72, -3.846], [-9.616, 8.159, -3.846], [-1.923, 2.72, -3.846], [-5.77, 6.8, -1.923], [-1.923, 6.8, -1.923], [-9.616, 6.8, -1.923], [-1.923, 1.36, -1.923], [-7.693, 5.44, -1.923], [-3.846, 5.44, -1.923], [-11.539, 5.44, -1.923], [0.0, 5.44, -1.923], [-7.693, 4.08, 0.0], [-3.846, 4.08, 0.0], [-7.693, 9.519, 0.0], [0.0, 4.08, 0.0], [-5.77, 8.159, 0.0], [-5.77, 2.72, 0.0], [-9.616, 8.159, 0.0], [-1.923, 2.72, 0.0], [-5.77, 6.8, 1.923], [-1.923, 6.8, 1.923], [-9.616, 6.8, 1.923], [-1.923, 1.36, 1.923], [-7.693, 5.44, 1.923], [-3.846, 5.44, 1.923], [-11.539, 5.44, 1.923], [0.0, 5.44, 1.923], [-7.693, 4.08, 3.846], [-3.846, 4.08, 3.846], [-7.693, 9.519, 3.846], [0.0, 4.08, 3.846], [-5.77, 8.159, 3.846], [-5.77, 2.72, 3.846], [-9.616, 8.159, 3.846], [-1.923, 2.72, 3.846], [-5.771, 6.821, 5.776], [-1.942, 6.795, 5.77], [-9.586, 6.809, 5.767], [-1.944, 1.32, 5.761], [-7.678, 5.438, 5.799], [-3.86, 5.443, 5.749], [-11.523, 5.464, 5.763], [-0.032, 5.409, 5.783], [-3.863, 3.995, 7.593], [-9.563, 8.211, 7.657], [-5.766, 8.238, 7.67], [-0.037, 3.973, 7.67], [-1.964, 8.139, 7.707], [-1.971, 2.635, 7.71], [-7.669, 9.595, 7.719], [-7.686, 4.125, 7.781], [-5.742, 6.756, 9.464], [-3.872, 5.326, 9.491], [-1.941, 6.69, 9.563], [-0.071, 5.25, 9.605], [0.046, 0.149, 9.61], [-9.561, 6.968, 9.636], [-2.045, 1.26, 9.648], [-7.675, 5.467, 9.784], [-4.095, 7.377, 11.21], [-4.12, 4.16, 11.506], [1.827, 2.836, 11.66], [-1.657, 7.679, 11.687], [-0.132, 4.276, 11.792], [-6.806, 4.346, 11.813], [-7.242, 10.594, 11.874], [-6.304, 6.689, 11.904], [-2.407, 1.891, 11.909], [-8.87, 6.096, 12.376], [-5.189, 9.086, 12.505], [2.074, 5.062, 12.829], [-7.567, 8.446, 12.885], [-0.107, 1.883, 12.931], [-2.211, 3.994, 13.006], [-0.402, 6.3, 13.19], [-4.763, 5.497, 13.379], [-7.178, 5.101, 14.685], [-4.561, 3.196, 14.831], [-9.397, 7.294, 14.821], [-2.619, 6.13, 14.863], [-5.166, 7.963, 14.928], [-0.148, 4.022, 14.939], [-2.132, 1.318, 15.016], [-7.575, 10.108, 15.079], [-9.151, 5.0, 16.614], [0.063, 1.669, 16.554], [-2.414, 3.684, 16.547], [-4.956, 5.577, 16.344], [-7.32, 7.602, 16.561], [1.861, 4.164, 16.768], [-0.499, 6.317, 16.64], [-2.91, 8.433, 16.576], [-5.135, 7.997, 18.218], [-7.464, 10.067, 18.314], [-2.137, 1.246, 18.276], [-4.571, 3.296, 18.239], [-6.955, 5.308, 18.263], [-9.401, 7.298, 18.347], [-0.334, 3.947, 18.324], [-2.789, 5.988, 18.195], [-9.138, 4.933, 19.942], [-0.016, 1.602, 20.047], [-2.448, 3.664, 20.02], [-4.862, 5.683, 20.055], [-7.229, 7.638, 20.006], [1.888, 4.255, 19.916], [-0.555, 6.346, 19.829], [-2.959, 8.348, 19.85], [-5.07, 8.034, 21.65], [-7.502, 10.06, 21.632], [-2.249, 1.211, 21.58], [-4.67, 3.274, 21.559], [-7.063, 5.307, 21.7], [-9.391, 7.365, 21.698], [-0.218, 3.985, 21.669], [-2.63, 6.005, 21.622], [-9.307, 4.875, 23.436], [-0.097, 1.531, 23.29], [-2.499, 3.56, 23.203], [-4.795, 5.632, 23.295], [-7.231, 7.785, 23.409], [2.0, 4.444, 23.481], [-0.495, 6.467, 23.362], [-2.885, 8.316, 23.33]]}, "structure_relaxed_in_r2scan": {"lattice_angstrom": [[3.846, 5.44, 0.0], [-11.539, 5.44, 0.0], [1.261, -3.885, 39.865]], "species": ["In", "In", "In", "In", "In", "In", "In", "In", "Pd", "Pd", "Pd", "Pd", "Pd", "Pd", "Pd", "Pd", "Si", "Si", "Si", "Pd", "Si", "Si", "Si", "Si", "Si", "Si", "Si", "Si", "Si", "Si", "Si", "Si", "Si", "Si", "Si", "Si", "Si", "Si", "Si", "Si", "Si", "Si", "Si", "Si", "Si", "Si", "Si", "Si", "Si", "Si", "Si", "Si", "Si", "Si", "Si", "Si", "Si", "Si", "Si", "Si", "Si", "Si", "Si", "Si", "Si", "Si", "Si", "Si", "Si", "Si", "Si", "Si", "Si", "Si", "Si", "Si", "Si", "Si", "Si", "Si", "Si", "Si", "Si", "Si", "Si", "Si", "Si", "Si", "Si", "Si", "Si", "Si", "Si", "Si", "Si", "Si", "Si", "Si", "Si", "Si", "Si", "Si", "Si", "Si", "Si", "Si", "Si", "Si", "Si", "Si", "Si", "Si", "Si", "Pd", "Si", "Si", "Si", "Si", "Pd", "Si", "Si", "Si", "Pd", "Si", "Pd", "Pd", "Pd", "Pd", "Pd", "Pd", "In", "In", "In", "In", "In", "In", "In", "In", "Pd", "Pd", "Pd", "Pd", "Pd", "Pd", "Pd", "Pd", "In", "In", "In", "In", "In", "In", "In", "In", "Pd", "Pd", "Pd", "Pd", "Pd", "Pd", "Pd", "Pd", "In", "In", "In", "In", "In", "In", "In", "In", "Pd", "Pd", "Pd", "Pd", "Pd", "Pd", "Pd", "Pd"], "cartesian_positions_angstrom": [[-1.598, 7.949, -15.089], [0.822, 5.795, -15.04], [-10.156, 6.474, -14.909], [-8.24, 9.062, -14.985], [-5.847, 7.244, -14.902], [-3.439, 5.228, -14.858], [-7.73, 4.458, -14.881], [-1.104, 3.03, -14.618], [3.171, 5.66, -13.296], [-1.415, 6.237, -13.018], [-3.66, 3.091, -13.028], [-8.07, 6.794, -12.938], [-3.906, 7.646, -12.909], [-5.826, 9.94, -12.846], [-5.507, 5.329, -12.829], [1.388, 3.548, -12.812], [1.01, 6.315, -12.338], [-10.366, 6.821, -11.902], [-3.197, 5.099, -11.887], [-1.114, 2.444, -11.791], [-6.062, 7.656, -11.794], [-7.53, 4.475, -11.777], [-5.687, 2.864, -11.718], [-7.934, 9.241, -11.711], [-0.423, 4.63, -11.436], [-1.755, 1.378, -9.683], [-9.765, 6.479, -9.626], [-3.695, 5.67, -9.632], [-5.78, 6.789, -9.61], [-7.695, 5.363, -9.586], [-7.83, 10.525, -9.593], [-1.831, 7.139, -9.569], [0.031, 5.684, -9.446], [-9.724, 8.03, -7.766], [-3.74, 4.185, -7.752], [-1.866, 2.748, -7.746], [-5.771, 8.121, -7.673], [0.02, 4.123, -7.67], [-7.712, 4.077, -7.639], [-7.772, 9.334, -7.633], [-5.706, 2.89, -7.608], [-5.754, 6.774, -5.76], [-1.876, 6.842, -5.774], [-9.677, 6.766, -5.779], [-1.908, 1.384, -5.798], [-7.719, 5.459, -5.754], [-3.79, 5.466, -5.776], [-11.585, 5.385, -5.786], [0.026, 5.456, -5.748], [-7.693, 4.08, -3.846], [-3.846, 4.08, -3.846], [-7.693, 9.519, -3.846], [0.0, 4.08, -3.846], [-5.77, 8.159, -3.846], [-5.77, 2.72, -3.846], [-9.616, 8.159, -3.846], [-1.923, 2.72, -3.846], [-5.77, 6.8, -1.923], [-1.923, 6.8, -1.923], [-9.616, 6.8, -1.923], [-1.923, 1.36, -1.923], [-7.693, 5.44, -1.923], [-3.846, 5.44, -1.923], [-11.539, 5.44, -1.923], [0.0, 5.44, -1.923], [-7.693, 4.08, 0.0], [-3.846, 4.08, 0.0], [-7.693, 9.519, 0.0], [0.0, 4.08, 0.0], [-5.77, 8.159, 0.0], [-5.77, 2.72, 0.0], [-9.616, 8.159, 0.0], [-1.923, 2.72, 0.0], [-5.77, 6.8, 1.923], [-1.923, 6.8, 1.923], [-9.616, 6.8, 1.923], [-1.923, 1.36, 1.923], [-7.693, 5.44, 1.923], [-3.846, 5.44, 1.923], [-11.539, 5.44, 1.923], [0.0, 5.44, 1.923], [-7.693, 4.08, 3.846], [-3.846, 4.08, 3.846], [-7.693, 9.519, 3.846], [0.0, 4.08, 3.846], [-5.77, 8.159, 3.846], [-5.77, 2.72, 3.846], [-9.616, 8.159, 3.846], [-1.923, 2.72, 3.846], [-5.766, 6.822, 5.778], [-1.941, 6.786, 5.764], [-9.583, 6.811, 5.769], [-1.939, 1.317, 5.762], [-7.674, 5.438, 5.8], [-3.862, 5.433, 5.752], [-11.519, 5.46, 5.769], [-0.028, 5.403, 5.789], [-3.856, 3.987, 7.597], [-9.555, 8.209, 7.657], [-5.757, 8.245, 7.665], [-0.034, 3.962, 7.671], [-1.953, 8.12, 7.7], [-1.969, 2.614, 7.712], [-7.664, 9.606, 7.728], [-7.67, 4.114, 7.77], [-5.74, 6.773, 9.465], [-3.883, 5.324, 9.485], [-1.937, 6.662, 9.548], [-0.074, 5.218, 9.62], [0.06, 0.15, 9.638], [-9.534, 6.962, 9.629], [-2.054, 1.242, 9.656], [-7.654, 5.467, 9.747], [-4.111, 7.372, 11.226], [-4.092, 4.157, 11.512], [1.848, 2.789, 11.689], [-1.654, 7.694, 11.65], [-0.108, 4.266, 11.842], [-6.816, 4.346, 11.816], [-7.247, 10.573, 11.93], [-6.338, 6.684, 11.917], [-2.447, 1.922, 11.91], [-8.857, 6.084, 12.499], [-5.194, 9.096, 12.508], [2.045, 5.037, 12.893], [-7.541, 8.433, 12.993], [-0.145, 1.903, 12.894], [-2.213, 3.99, 13.059], [-0.408, 6.327, 13.205], [-4.764, 5.508, 13.381], [-7.182, 5.159, 14.738], [-4.582, 3.2, 14.836], [-9.446, 7.329, 14.871], [-2.621, 6.148, 14.865], [-5.16, 7.994, 14.951], [-0.106, 4.038, 14.922], [-2.131, 1.377, 15.022], [-7.573, 10.144, 15.133], [-9.16, 5.045, 16.678], [0.019, 1.653, 16.628], [-2.399, 3.777, 16.466], [-4.921, 5.571, 16.357], [-7.326, 7.638, 16.548], [1.846, 4.22, 16.787], [-0.502, 6.278, 16.634], [-2.925, 8.437, 16.558], [-5.132, 8.011, 18.199], [-7.498, 10.071, 18.331], [-2.165, 1.262, 18.27], [-4.535, 3.31, 18.188], [-6.938, 5.344, 18.238], [-9.388, 7.344, 18.361], [-0.36, 3.958, 18.333], [-2.781, 6.006, 18.186], [-9.124, 4.917, 19.869], [-0.035, 1.629, 19.99], [-2.48, 3.647, 20.052], [-4.853, 5.67, 20.002], [-7.195, 7.639, 20.045], [1.862, 4.257, 19.99], [-0.562, 6.403, 19.813], [-2.916, 8.377, 19.79], [-5.02, 8.064, 21.607], [-7.459, 10.084, 21.585], [-2.248, 1.214, 21.558], [-4.69, 3.284, 21.566], [-7.059, 5.301, 21.677], [-9.411, 7.344, 21.671], [-0.261, 3.979, 21.659], [-2.627, 6.009, 21.598], [-9.304, 4.908, 23.436], [-0.089, 1.485, 23.291], [-2.499, 3.523, 23.18], [-4.803, 5.728, 23.265], [-7.217, 7.746, 23.297], [1.972, 4.406, 23.309], [-0.488, 6.456, 23.332], [-2.9, 8.302, 23.331]]}}, {"contact_face": "(110)", "contact_strains_percent": [-3.9, -3.9], "area_angstrom2": 41.8, "formula": "In14Pd19Si50", "electron_barrier_eV": 0.56, "hole_barrier_eV": 0.56, "interface_energy_J_per_m2": 0.33, "rough_electron_barriers_at_the_semiconductors_upper_and_lower_faces_from_the_field_in_its_middle_eV": [0.51, 0.61], "k_mesh": [6, 4, 1], "largest_force_eV_per_angstrom": 0.062, "relaxation_settled": true, "thickest_mixed_layer_angstrom": 2.2, "contact_atoms": 33, "contact_atoms_over_3.6_angstrom_from_the_semiconductors": 13, "structure_from_the_learned_potential": {"lattice_angstrom": [[0.0, 5.44, 0.0], [-7.693, 0.0, 0.0], [0.364, -0.51, 36.994]], "species": ["In", "In", "In", "Pd", "Pd", "In", "Si", "Pd", "Pd", "Pd", "Si", "Si", "Pd", "Si", "Pd", "Si", "Si", "Si", "Si", "Si", "Si", "Si", "Si", "Si", "Si", "Si", "Si", "Si", "Si", "Si", "Si", "Si", "Si", "Si", "Si", "Si", "Si", "Si", "Si", "Si", "Si", "Si", "Si", "Si", "Si", "Si", "Si", "Si", "Si", "Si", "Si", "Si", "Si", "Si", "Si", "Si", "Si", "Si", "Si", "In", "Pd", "Si", "Pd", "Pd", "Si", "Pd", "Pd", "Pd", "In", "In", "In", "Pd", "Pd", "Pd", "In", "In", "In", "Pd", "Pd", "Pd", "In", "In", "In"], "cartesian_positions_angstrom": [[-2.601, 2.694, -15.791], [-5.144, 0.998, -15.72], [-7.57, 4.213, -15.555], [-0.115, 1.519, -15.626], [-2.493, 5.388, -15.45], [-4.28, 4.083, -13.751], [-1.227, 0.851, -13.451], [-6.465, 0.207, -13.397], [-3.696, 1.494, -13.3], [-7.428, 2.773, -13.018], [-5.524, 1.882, -11.852], [-2.0, 2.57, -11.767], [-2.615, 4.883, -11.733], [-0.226, 4.627, -11.726], [-5.397, 4.203, -11.272], [-1.948, 1.393, -9.681], [-3.834, 5.33, -9.633], [-5.685, 1.341, -9.574], [-7.671, 0.083, -9.569], [-1.932, 2.714, -7.709], [-5.753, 2.76, -7.688], [-0.011, 4.076, -7.711], [-3.822, 4.083, -7.657], [-5.772, 1.365, -5.779], [-1.913, 1.362, -5.777], [-3.841, 0.016, -5.755], [0.002, -0.006, -5.774], [-3.846, 4.08, -3.846], [0.0, 4.08, -3.846], [-1.923, 2.72, -3.846], [-5.77, 2.72, -3.846], [-1.923, 1.36, -1.923], [-5.77, 1.36, -1.923], [0.0, 0.0, -1.923], [-3.846, 0.0, -1.923], [0.0, 4.08, 0.0], [-3.846, 4.08, 0.0], [-5.77, 2.72, 0.0], [-1.923, 2.72, 0.0], [-5.77, 1.36, 1.923], [-1.923, 1.36, 1.923], [-3.846, 0.0, 1.923], [0.0, 0.0, 1.923], [-3.846, 4.08, 3.846], [0.0, 4.08, 3.846], [-1.923, 2.72, 3.846], [-5.77, 2.72, 3.846], [-1.92, 1.368, 5.78], [-5.781, 1.352, 5.774], [-0.007, -0.006, 5.759], [-3.848, 0.012, 5.768], [-3.868, 4.047, 7.657], [-7.688, 4.078, 7.682], [-1.939, 2.73, 7.71], [-5.772, 2.714, 7.696], [-7.656, 0.136, 9.492], [-1.988, 1.292, 9.594], [-3.871, 5.294, 9.632], [-5.658, 1.47, 9.716], [-7.46, 3.906, 11.433], [-4.816, 3.049, 11.526], [-2.399, 2.354, 11.645], [-2.578, 4.758, 11.691], [-7.018, 1.266, 11.804], [-4.877, 0.158, 11.941], [-3.51, 1.309, 13.511], [-1.056, 2.963, 13.586], [-6.122, 4.831, 13.863], [-1.006, 0.276, 14.068], [-6.109, 2.143, 14.257], [-3.558, 3.98, 14.272], [-2.312, 4.828, 16.662], [-7.421, 1.195, 16.642], [-4.845, 3.032, 16.683], [-2.289, 2.085, 16.344], [-7.431, 3.934, 16.425], [-4.875, 0.305, 16.501], [-1.039, 2.978, 18.71], [-6.122, 4.837, 18.987], [-3.551, 1.228, 18.831], [-0.999, 0.242, 19.002], [-6.147, 2.133, 19.007], [-3.577, 3.936, 19.068]]}, "structure_relaxed_in_r2scan": {"lattice_angstrom": [[0.0, 5.44, 0.0], [-7.693, 0.0, 0.0], [0.313, -0.474, 36.999]], "species": ["In", "In", "In", "Pd", "Pd", "In", "Si", "Pd", "Pd", "Pd", "Si", "Si", "Pd", "Si", "Pd", "Si", "Si", "Si", "Si", "Si", "Si", "Si", "Si", "Si", "Si", "Si", "Si", "Si", "Si", "Si", "Si", "Si", "Si", "Si", "Si", "Si", "Si", "Si", "Si", "Si", "Si", "Si", "Si", "Si", "Si", "Si", "Si", "Si", "Si", "Si", "Si", "Si", "Si", "Si", "Si", "Si", "Si", "Si", "Si", "In", "Pd", "Si", "Pd", "Pd", "Si", "Pd", "Pd", "Pd", "In", "In", "In", "Pd", "Pd", "Pd", "In", "In", "In", "Pd", "Pd", "Pd", "In", "In", "In"], "cartesian_positions_angstrom": [[-2.594, 2.707, -15.771], [-5.139, 0.979, -15.72], [-7.521, 4.218, -15.575], [-0.11, 1.528, -15.657], [-2.504, 5.419, -15.475], [-4.247, 4.1, -13.783], [-1.216, 0.803, -13.488], [-6.457, 0.176, -13.395], [-3.671, 1.52, -13.27], [-7.431, 2.745, -13.042], [-5.559, 1.832, -11.839], [-1.968, 2.574, -11.754], [-2.584, 4.896, -11.727], [-0.176, 4.587, -11.72], [-5.326, 4.106, -11.304], [-1.988, 1.387, -9.675], [-3.873, 5.319, -9.644], [-5.708, 1.346, -9.54], [-7.696, 0.074, -9.571], [-1.952, 2.714, -7.709], [-5.764, 2.77, -7.68], [-0.03, 4.076, -7.706], [-3.838, 4.098, -7.662], [-5.782, 1.368, -5.778], [-1.922, 1.366, -5.776], [-3.847, 0.021, -5.755], [-0.008, -0.003, -5.777], [-3.846, 4.08, -3.846], [0.0, 4.08, -3.846], [-1.923, 2.72, -3.846], [-5.77, 2.72, -3.846], [-1.923, 1.36, -1.923], [-5.77, 1.36, -1.923], [0.0, 0.0, -1.923], [-3.846, 0.0, -1.923], [0.0, 4.08, 0.0], [-3.846, 4.08, 0.0], [-5.77, 2.72, 0.0], [-1.923, 2.72, 0.0], [-5.77, 1.36, 1.923], [-1.923, 1.36, 1.923], [-3.846, 0.0, 1.923], [0.0, 0.0, 1.923], [-3.846, 4.08, 3.846], [0.0, 4.08, 3.846], [-1.923, 2.72, 3.846], [-5.77, 2.72, 3.846], [-1.914, 1.371, 5.782], [-5.776, 1.358, 5.78], [0.001, -0.005, 5.758], [-3.842, 0.016, 5.768], [-3.863, 4.062, 7.66], [-7.679, 4.087, 7.683], [-1.928, 2.746, 7.702], [-5.762, 2.717, 7.704], [-7.638, 0.15, 9.487], [-1.972, 1.316, 9.583], [-3.856, 5.342, 9.606], [-5.649, 1.488, 9.722], [-7.478, 3.886, 11.416], [-4.842, 3.021, 11.584], [-2.394, 2.355, 11.645], [-2.618, 4.732, 11.677], [-6.992, 1.242, 11.819], [-4.867, 0.125, 11.962], [-3.49, 1.309, 13.528], [-1.055, 2.954, 13.592], [-6.106, 4.811, 13.884], [-0.994, 0.258, 14.04], [-6.101, 2.13, 14.272], [-3.545, 3.982, 14.296], [-2.304, 4.826, 16.696], [-7.425, 1.187, 16.641], [-4.838, 3.045, 16.694], [-2.286, 2.081, 16.303], [-7.438, 3.921, 16.414], [-4.872, 0.316, 16.498], [-1.065, 2.959, 18.761], [-6.163, 4.865, 18.966], [-3.562, 1.199, 18.852], [-1.02, 0.237, 18.998], [-6.148, 2.16, 19.012], [-3.616, 3.921, 19.084]]}}, {"contact_face": "(110)", "contact_strains_percent": [2.0, 2.0], "area_angstrom2": 62.8, "formula": "In24Pd28Si78", "electron_barrier_eV": 0.56, "hole_barrier_eV": 0.56, "interface_energy_J_per_m2": 0.77, "k_mesh": [4, 4, 1], "largest_force_eV_per_angstrom": 0.093, "relaxation_settled": true, "thickest_mixed_layer_angstrom": 0.0, "contact_atoms": 52, "contact_atoms_over_3.6_angstrom_from_the_semiconductors": 32, "structure_from_the_learned_potential": {"lattice_angstrom": [[3.846, 5.44, 0.0], [-7.693, 5.44, 0.0], [0.073, 1.329, 39.345]], "species": ["In", "In", "In", "In", "Pd", "Pd", "Pd", "Pd", "Pd", "Pd", "Pd", "Pd", "In", "In", "In", "In", "Pd", "Pd", "Si", "Si", "Si", "Si", "Si", "Si", "Si", "Si", "Si", "Si", "Si", "Si", "Si", "Si", "Si", "Si", "Si", "Si", "Si", "Si", "Si", "Si", "Si", "Si", "Si", "Si", "Si", "Si", "Si", "Si", "Si", "Si", "Si", "Si", "Si", "Si", "Si", "Si", "Si", "Si", "Si", "Si", "Si", "Si", "Si", "Si", "Si", "Si", "Si", "Si", "Si", "Si", "Si", "Si", "Si", "Si", "Si", "Si", "Si", "Si", "Si", "Si", "Si", "Si", "Si", "Si", "Si", "Si", "Si", "Si", "Si", "Si", "Si", "Si", "Si", "Si", "Si", "Si", "Pd", "Pd", "In", "In", "In", "In", "Pd", "Pd", "Pd", "Pd", "Pd", "Pd", "Pd", "Pd", "In", "In", "In", "In", "Pd", "Pd", "Pd", "Pd", "In", "In", "In", "In", "Pd", "Pd", "Pd", "Pd", "In", "In", "In", "In"], "cartesian_positions_angstrom": [[-3.876, 8.804, -16.373], [-1.898, 3.458, -16.344], [-5.781, 6.098, -16.259], [-0.002, 6.151, -16.229], [2.888, 6.134, -16.324], [0.956, 3.398, -16.237], [-2.882, 6.137, -16.137], [-0.962, 8.839, -16.069], [-3.184, 10.033, -14.094], [-2.576, 2.205, -14.081], [-0.928, 4.583, -13.998], [-4.838, 7.667, -14.024], [0.136, 1.888, -13.946], [1.792, 4.914, -13.953], [-1.856, 7.366, -13.895], [-3.925, 4.884, -13.906], [0.035, 6.365, -12.01], [-5.81, 5.901, -12.024], [-3.706, 9.494, -11.749], [-2.05, 2.769, -11.75], [-0.049, 4.029, -11.625], [-5.702, 8.231, -11.631], [-3.908, 4.16, -11.331], [-1.85, 8.101, -11.323], [-7.665, 5.46, -9.777], [1.915, 6.799, -9.778], [-5.752, 6.859, -9.635], [0.006, 5.395, -9.629], [-3.852, 5.5, -9.454], [-1.899, 6.749, -9.456], [-1.922, 2.68, -7.767], [-3.834, 9.567, -7.77], [1.94, 2.758, -7.694], [-0.004, 4.05, -7.693], [-1.925, 8.189, -7.624], [-3.83, 4.057, -7.624], [-1.924, 6.797, -5.741], [-5.761, 6.806, -5.781], [-1.919, 1.359, -5.796], [-3.84, 5.445, -5.74], [0.004, 0.003, -5.796], [-0.001, 5.438, -5.779], [-3.846, 4.08, -3.846], [-3.846, 9.519, -3.846], [0.0, 4.08, -3.846], [-1.923, 8.159, -3.846], [1.923, 2.72, -3.846], [-1.923, 2.72, -3.846], [-1.923, 6.8, -1.923], [-5.77, 6.8, -1.923], [-1.923, 1.36, -1.923], [-3.846, 5.44, -1.923], [0.0, 0.0, -1.923], [0.0, 5.44, -1.923], [-3.846, 4.08, 0.0], [-3.846, 9.519, 0.0], [0.0, 4.08, 0.0], [-1.923, 8.159, 0.0], [1.923, 2.72, 0.0], [-1.923, 2.72, 0.0], [-1.923, 6.8, 1.923], [-5.77, 6.8, 1.923], [-1.923, 1.36, 1.923], [-3.846, 5.44, 1.923], [0.0, 0.0, 1.923], [0.0, 5.44, 1.923], [-3.846, 4.08, 3.846], [-3.846, 9.519, 3.846], [0.0, 4.08, 3.846], [-1.923, 8.159, 3.846], [1.923, 2.72, 3.846], [-1.923, 2.72, 3.846], [-1.928, 6.794, 5.798], [-5.78, 6.793, 5.74], [-1.921, 1.361, 5.777], [-3.858, 5.433, 5.782], [-0.0, 0.0, 5.74], [-0.004, 5.44, 5.797], [-3.845, 9.484, 7.617], [1.906, 2.74, 7.625], [-3.865, 4.038, 7.693], [-1.919, 2.751, 7.688], [-0.001, 4.119, 7.767], [-1.938, 8.108, 7.774], [-0.029, 0.047, 9.442], [-5.77, 6.735, 9.454], [-3.867, 5.382, 9.628], [-1.928, 1.405, 9.621], [0.009, 5.447, 9.773], [-1.953, 6.78, 9.789], [-3.916, 9.577, 11.308], [-5.697, 8.07, 11.333], [-3.893, 3.995, 11.618], [-1.85, 2.769, 11.613], [0.147, 4.042, 11.739], [-2.053, 8.214, 11.757], [-3.675, 6.311, 12.01], [1.936, 5.879, 12.009], [-5.612, 7.336, 13.883], [-3.869, 10.312, 13.883], [-2.006, 4.918, 13.946], [0.18, 7.326, 13.954], [-4.726, 4.568, 13.995], [-0.948, 2.233, 13.976], [0.704, 4.59, 14.068], [-2.544, 7.66, 14.1], [-4.757, 8.837, 16.058], [-6.676, 6.111, 16.112], [-2.821, 3.405, 16.233], [-0.913, 6.106, 16.315], [1.976, 6.088, 16.214], [-3.786, 6.14, 16.255], [0.028, 3.338, 16.33], [-1.839, 8.884, 16.366], [1.027, 4.786, 18.524], [-2.826, 7.433, 18.603], [-0.923, 1.966, 18.552], [-4.728, 4.808, 18.603], [0.062, 7.496, 18.521], [-3.788, 10.165, 18.476], [-1.868, 4.732, 18.554], [-5.712, 7.477, 18.448], [-4.761, 8.765, 20.734], [-0.879, 6.167, 20.783], [-6.667, 6.142, 20.73], [-2.824, 3.345, 20.806], [1.981, 6.072, 20.814], [-1.862, 8.846, 20.856], [0.068, 3.398, 20.783], [-3.785, 6.093, 20.888]]}, "structure_relaxed_in_r2scan": {"lattice_angstrom": [[3.846, 5.44, 0.0], [-7.693, 5.44, 0.0], [-0.065, 1.439, 39.289]], "species": ["In", "In", "In", "In", "Pd", "Pd", "Pd", "Pd", "Pd", "Pd", "Pd", "Pd", "In", "In", "In", "In", "Pd", "Pd", "Si", "Si", "Si", "Si", "Si", "Si", "Si", "Si", "Si", "Si", "Si", "Si", "Si", "Si", "Si", "Si", "Si", "Si", "Si", "Si", "Si", "Si", "Si", "Si", "Si", "Si", "Si", "Si", "Si", "Si", "Si", "Si", "Si", "Si", "Si", "Si", "Si", "Si", "Si", "Si", "Si", "Si", "Si", "Si", "Si", "Si", "Si", "Si", "Si", "Si", "Si", "Si", "Si", "Si", "Si", "Si", "Si", "Si", "Si", "Si", "Si", "Si", "Si", "Si", "Si", "Si", "Si", "Si", "Si", "Si", "Si", "Si", "Si", "Si", "Si", "Si", "Si", "Si", "Pd", "Pd", "In", "In", "In", "In", "Pd", "Pd", "Pd", "Pd", "Pd", "Pd", "Pd", "Pd", "In", "In", "In", "In", "Pd", "Pd", "Pd", "Pd", "In", "In", "In", "In", "Pd", "Pd", "Pd", "Pd", "In", "In", "In", "In"], "cartesian_positions_angstrom": [[-3.834, 8.768, -16.364], [-1.886, 3.452, -16.33], [-5.758, 6.076, -16.235], [0.013, 6.158, -16.2], [2.877, 6.118, -16.325], [0.95, 3.416, -16.263], [-2.878, 6.118, -16.106], [-0.96, 8.837, -16.008], [-3.235, 10.037, -14.096], [-2.554, 2.209, -14.089], [-0.922, 4.569, -13.998], [-4.872, 7.696, -14.049], [0.133, 1.891, -13.956], [1.782, 4.907, -13.95], [-1.823, 7.32, -13.862], [-3.96, 4.934, -13.876], [0.198, 6.283, -12.009], [-5.932, 5.98, -12.056], [-3.716, 9.487, -11.723], [-2.049, 2.804, -11.744], [-0.048, 4.001, -11.552], [-5.705, 8.258, -11.575], [-3.926, 4.17, -11.355], [-1.859, 8.092, -11.354], [-7.682, 5.47, -9.749], [1.905, 6.793, -9.759], [-5.765, 6.818, -9.61], [-0.009, 5.438, -9.593], [-3.858, 5.481, -9.449], [-1.923, 6.768, -9.454], [-1.926, 2.692, -7.766], [-3.848, 9.562, -7.764], [1.93, 2.75, -7.707], [-0.004, 4.055, -7.7], [-1.938, 8.195, -7.622], [-3.836, 4.055, -7.62], [-1.928, 6.8, -5.743], [-5.767, 6.807, -5.785], [-1.92, 1.362, -5.801], [-3.843, 5.445, -5.739], [-0.002, 0.002, -5.797], [-0.004, 5.438, -5.782], [-3.846, 4.08, -3.846], [-3.846, 9.519, -3.846], [0.0, 4.08, -3.846], [-1.923, 8.159, -3.846], [1.923, 2.72, -3.846], [-1.923, 2.72, -3.846], [-1.923, 6.8, -1.923], [-5.77, 6.8, -1.923], [-1.923, 1.36, -1.923], [-3.846, 5.44, -1.923], [0.0, 0.0, -1.923], [0.0, 5.44, -1.923], [-3.846, 4.08, 0.0], [-3.846, 9.519, 0.0], [0.0, 4.08, 0.0], [-1.923, 8.159, 0.0], [1.923, 2.72, 0.0], [-1.923, 2.72, 0.0], [-1.923, 6.8, 1.923], [-5.77, 6.8, 1.923], [-1.923, 1.36, 1.923], [-3.846, 5.44, 1.923], [0.0, 0.0, 1.923], [0.0, 5.44, 1.923], [-3.846, 4.08, 3.846], [-3.846, 9.519, 3.846], [0.0, 4.08, 3.846], [-1.923, 8.159, 3.846], [1.923, 2.72, 3.846], [-1.923, 2.72, 3.846], [-1.925, 6.795, 5.801], [-5.777, 6.794, 5.743], [-1.923, 1.36, 5.78], [-3.854, 5.431, 5.786], [0.001, -0.0, 5.741], [-0.006, 5.437, 5.798], [-3.839, 9.481, 7.618], [1.906, 2.74, 7.629], [-3.859, 4.044, 7.707], [-1.924, 2.741, 7.698], [-0.005, 4.107, 7.76], [-1.932, 8.115, 7.771], [-0.012, 0.031, 9.445], [-5.771, 6.758, 9.468], [-3.866, 5.413, 9.608], [-1.926, 1.357, 9.591], [0.003, 5.448, 9.744], [-1.951, 6.765, 9.759], [-3.918, 9.587, 11.34], [-5.708, 8.084, 11.37], [-3.888, 3.955, 11.564], [-1.855, 2.777, 11.554], [0.124, 4.032, 11.729], [-2.047, 8.222, 11.735], [-3.521, 6.221, 12.017], [1.857, 5.933, 12.028], [-5.554, 7.284, 13.856], [-3.866, 10.344, 13.87], [-1.989, 4.902, 13.965], [0.207, 7.329, 13.954], [-4.682, 4.544, 14.012], [-0.941, 2.23, 14.018], [0.683, 4.597, 14.076], [-2.487, 7.645, 14.103], [-4.756, 8.826, 16.007], [-6.663, 6.122, 16.093], [-2.802, 3.386, 16.274], [-0.884, 6.12, 16.33], [1.993, 6.066, 16.198], [-3.775, 6.147, 16.242], [0.054, 3.333, 16.326], [-1.846, 8.899, 16.363], [0.979, 4.795, 18.485], [-2.8, 7.445, 18.558], [-0.964, 2.009, 18.484], [-4.71, 4.793, 18.557], [0.05, 7.512, 18.537], [-3.799, 10.174, 18.447], [-1.874, 4.76, 18.556], [-5.706, 7.479, 18.434], [-4.782, 8.792, 20.734], [-0.844, 6.15, 20.809], [-6.701, 6.152, 20.738], [-2.794, 3.361, 20.802], [1.972, 6.095, 20.755], [-1.885, 8.878, 20.842], [0.052, 3.41, 20.744], [-3.825, 6.128, 20.858]]}}], "notes_on_the_results": {"notes": ["in 1 of its 4 cells the two crystals have mixed, so the interface isn't abrupt: the barrier there is that of the mixed layer found, and not of the contact's own crystal and face, and the interface energy includes the heat of that reaction, as far as this thin cell and short search let it go", "the search could add or remove atoms at the chemical potentials given, as if from a reservoir, and the interface energy includes what that gained; had the two crystals been their only source, with pure elements left over, the same cells would give 0.98 J/m², or less if those elements reacted in turn"]}, "run_times": ["structure search with the learned potential PET-MAD, 4 runs (83 to 178 atoms): 446 to 622 s each on 16 vCPUs (AMD EPYC, Intel Xeon).", "r²SCAN relaxation in our DFT code, 4 runs (83 to 178 atoms): 89 to 179 s each on 16 vCPUs (AMD EPYC, Intel Xeon).", "r²SCAN single point in our DFT code (134 atoms): 737 s on 16 vCPUs (Intel Xeon).", "r²SCAN single point in our DFT code, 3 runs (83 to 178 atoms): 110 to 155 s each on 16 vCPUs (AMD EPYC)."]}